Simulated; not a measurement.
{"formula": "CaMn(PO4)2", "space_group": "P-3", "property": "effective masses", "method": {"name": "r²SCAN+U without spin–orbit coupling or phonons, as the bare bands' conductivity masses, averaged over each edge's carriers at 300 K", "program": "The DFT code and BoltzTraP2 26.3.1"}, "notes": ["A carrier's mass is the harmonic mean over directions.", "The distance to the next band is the least at one k-point, among the states within 0.1 eV of the edge.", "A density-of-states mass is that of one band with both spins which would hold as many carriers.", "The moments are held in their order, which a real crystal may have lost at 300 K. Another order, even of nearly the same energy, can halve or double a heavy mass.", "These masses can depend strongly on the U, and with the same U two codes differed by a quarter in one of our tests. Real carriers in such a crystal may hop as small polarons, which are left out.", "Coordinates of k are in the reciprocal axes of the conventional cell.", "The remaining notes are on the crystal's structure and ground state.", "In our tests on oxides, the gap in r²SCAN with a U missed measured ones by 0.5 eV on average, and was about as often too wide as too narrow.", "r²SCAN+U can choose the wrong magnetic order, or give one to a crystal that really has none."], "caution": "Some of these results are doubtful; see the notes after them.", "structure": {"cell": {"a": 4.737, "c": 6.89}, "sites": [["Ca", "1a", 0, 0, 0], ["Mn", "1b", 0, 0, 0.5], ["P", "2d", "1/3", "2/3", 0.2615], ["O", "2d", "1/3", "2/3", 0.0428], ["O", "6g", 0.0513, 0.3343, 0.3316]], "relaxed_in": "r²SCAN+U (U = 1.7 eV on Mn)", "starting_structure": "a calculated one from the Alexandria database"}, "values": {"electron_mass_mₑ": 13, "electron_masses_by_direction_mₑ": {"in the ab plane": 13, "along c": 11}, "electron_density_of_states_mass_mₑ": 14, "effective_density_of_conduction_states_at_300_K_per_cm3": 1.3e+21, "conduction_bottom_at": "near k = (0.2, 0.08, 0.37)", "distance_to_the_next_conduction_band_of_its_spin_eV": 0.0, "distance_to_the_conduction_bottom_of_the_other_spin_eV": 0.71, "hole_mass_mₑ": 3.0, "hole_masses_by_direction_mₑ": {"in the ab plane": 2.5, "along c": 5.3}, "hole_density_of_states_mass_mₑ": 3.1, "effective_density_of_valence_states_at_300_K_per_cm3": 1.4e+20, "valence_top_at": "near k = (0.33, 0.33, 0.21)", "distance_to_the_next_valence_band_of_its_spin_eV": 0.29, "distance_to_the_valence_top_of_the_other_spin_eV": 0.05}, "ground_state": {"method": "r²SCAN+U", "program": "dft", "energy_above_hull_meV_per_atom": 45, "magnetic_order": "ferromagnetic", "kind_of_order_is_decided_in_this_method": false}, "notes_on_the_results": {"notes": ["The remaining notes are on the crystal's structure and ground state.", "The crystal lies 45 meV per atom above another structure of this formula, one from OQMD in space group C2/m.", "The magnetic order is undecided, since the lowest states are too close to rank with confidence.", "The gap depends on the order: in r²SCAN+U and on the same k-points, another state, with opposed spins and no net moment, has a gap that is 0.06 eV wider."], "on_the_method": {"known_error": "We have no test on magnets or on bands as narrow as its electrons' and holes', whose masses depend strongly on the functional and the U, and whose real carriers often hop as small polarons."}}, "run_times": {"this_property": ["r²SCAN+U single point with band energies, 5 runs (12 atoms, 384 k-points, spin-polarised): from 11 s (bands at 68 k-points) to 23 s (bands at 320 k-points) on 16 vCPUs (AMD EPYC), summing to 75 s.", "BoltzTraP2, band interpolation and Boltzmann transport (12 atoms, 7 bands, 311 irreducible k-points): 6 s on 4 vCPUs (AMD EPYC).", "Together these used 20 vCPU-minutes."]}}